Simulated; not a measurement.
{"formula": "SrPtAu2In", "space_group": "Imm2", "property": "orbital make-up of the electronic states", "method": {"name": "r²SCAN, with Löwdin's projections of the states", "program": "our DFT code", "known_error": "In our tests on 61 crystals, our DFT code and VASP agreed within 0.05 eV on a centre and 1 point on a share nine times in ten, but another choice of orbitals often changes a share by 10 to 60% of itself, and typically moves a centre by 0.1 eV, or by 0.3 for an early metal's d and 0.7 for a metal's p."}, "notes": ["Our DFT code projects the states on free atoms' orbitals, made orthogonal by Löwdin's method, and our own script averages over energy, so counts and shares are approximate.", "A shell's centre is the mean energy of the middle 80% of its filled states, over all its element's atoms, and its marks are the means around their 10% and 90% points. Its count includes its share of the bonds, so a formally empty shell has one too.", "Energies are from the Fermi level, and states are counted down to −12 eV, or −17 for In 5s and In 5p. A shell may have gaps between its marks, so its centre is a mean and needn't be a level. Weight in a distant band can pull a mark far out, and the centre too.", "Densities of states are of both spins, and are converged to about 5%, except beside narrow peaks and in dips. Those at the Fermi level are averaged over about 0.1 eV, so beside a steep edge they take in its tail.", "The rest of the states lies in shells that aren't named, such as most elements' outer s, or in no orbital, as between the atoms. Most metals' empty p shells aren't projected on, so their neighbours' counts and shares take in part of that weight.", "The empty d shell of Sr is projected on for the shares, and not for the counts.", "The d shell of Sr is wide enough to take in part of the neighbours' states, so its weight at the Fermi level can be too high.", "These states are calculated without spin–orbit coupling, which would split Au 5d, In 5p and Pt 5d."], "structure": {"cell": {"a": 4.082, "b": 4.416, "c": 12.626}, "sites": [["Sr", "2a", 0, 0, 0], ["Pt", "2a", 0, 0, 0.4043], ["Au", "2a", 0, 0, 0.614], ["Au", "2b", 0, 0.5, 0.2725], ["In", "2b", 0, 0.5, 0.7584]], "relaxed_in": "r²SCAN", "starting_structure": "a calculated one from the Alexandria database"}, "values": {"filled_shells": {"Pt 5d": {"electrons_per_atom": 9.3, "centre_eV": -2.81, "lower_mark_eV": -4.9, "upper_mark_eV": -1.5}, "Au 5d": {"electrons_per_atom": 9.7, "centre_eV": -4.52, "lower_mark_eV": -5.6, "upper_mark_eV": -2.6}, "In 5s": {"electrons_per_atom": 1.4, "centre_eV": -5.6, "lower_mark_eV": -8.2, "upper_mark_eV": -1.0}, "In 5p": {"electrons_per_atom": 2.2, "centre_eV": -3.57, "lower_mark_eV": -6.4, "upper_mark_eV": -0.4}}, "states_at_the_fermi_level_per_eV_per_atom": 0.4, "mean_states_per_eV_per_atom_in_ranges_from_the_fermi_level": {"−1.5 to 0 eV": 0.36, "−0.3 to 0 eV": 0.41, "0 to 0.3 eV": 0.39, "0 to 1.5 eV": 0.42}, "shares_at_the_fermi_level_percent": {"In 5p": 29, "Sr 4d": 16, "Pt 5d": 15, "Au 5d": 10, "In 5s": 6, "the rest": 24}, "states_at_the_fermi_level_per_eV_per_atom_of_its_element": {"Sr 4d": 0.32, "Pt 5d": 0.3, "Au 5d": 0.1, "In 5s": 0.12, "In 5p": 0.57}}, "ground_state": {"method": "r²SCAN", "program": "our DFT code", "energy_above_hull_meV_per_atom": 98, "magnetic_order": "none"}, "notes_on_the_results": {"notes": ["Within 1.5 eV of the Fermi level the density of states, per eV and atom and averaged over about 0.1 eV, is highest (0.48) at +0.90 eV. Within 1.5 eV of the Fermi level it is lowest (0.30) at −0.80 eV."]}, "run_times": {"this_property": ["Our DFT code, r²SCAN single point with density of states, 2 runs (5 atoms, 9×9×9 k-mesh, 17×17×17 k-mesh for the density of states): 36 to 42 s each on 16 vCPUs (AMD EPYC).", "Of these, the runs added for the analysis of the shells (methods run: r²SCAN) used 9.6 vCPU-minutes.", "Of these, the runs added for the analysis of the Fermi level (methods run: r²SCAN) used 11 vCPU-minutes.", "A calculation may also rest on runs that weren't added for it."]}}